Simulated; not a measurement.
{"formula": "Y3Pd2Ag", "space_group": "Cmmm", "property": "plasma frequency and Fermi velocity", "method": {"name": "r²SCAN", "program": "The DFT code and BoltzTraP2 26.3.1", "known_error": "In our tests on 28 metals, its plasma frequencies missed the measured ones by 13% in the median and were mostly too high, most of all in the magnets Fe and FeSn, at 1.7 and 2.6 times the measured."}, "notes": ["BoltzTraP2 interpolated the bands from 4716 irreducible k-points. The sums over the Fermi surface are at 300 K, without spin–orbit coupling. The plasma frequency is Drude's, unscreened. All electrons are taken to have one mean free path λ, which isn't calculated. Correlations that make electrons heavier are left out."], "values": {"plasma_frequency_eV": 5.58, "rms_fermi_velocity_1e5_m_per_s": 6.26, "resistivity_times_mean_free_path_1e-16_ohm_m2": 10.3, "lowest_plasma_frequency_eV": 5.19, "highest_plasma_frequency_eV": 5.8, "resistivity_times_mean_free_path_along_best_axis_1e-16_ohm_m2": 9.6, "resistivity_times_mean_free_path_along_worst_axis_1e-16_ohm_m2": 11.9}, "structure": {"cell": {"a": 5.034, "b": 14.976, "c": 3.531}, "sites": [["Y", "2a", 0, 0, 0], ["Y", "4i", 0, 0.3283, 0], ["Pd", "4j", 0, 0.1642, 0.5], ["Ag", "2c", 0.5, 0, 0.5]], "relaxed_in": "r²SCAN", "starting_structure": "a calculated one from the Alexandria database"}, "ground_state": {"method": "r²SCAN", "program": "dft", "energy_above_hull_meV_per_atom": 30, "magnetic_order": "none"}, "notes_on_the_results": {"notes": ["The plasma frequency is 5.80 eV along a, 5.72 along c and 5.19 along b, with a root mean square of 5.58. On their own k-mesh, these sums have 0.67 states per eV and atom at the Fermi level.", "The resistivity times λ is 9.60 × 10⁻¹⁶ Ω m² along a, 9.69 along c and 11.9 along b, with a harmonic mean of 10.3."]}, "run_times": {"this_property": ["r²SCAN single point with band energies (6 atoms, 336 k-points, bands at 112 k-points): 10 s on 4 vCPUs (AMD EPYC).", "r²SCAN single point with band energies, 11 runs (6 atoms, 336 k-points): from 6 s (bands at 320 k-points) to 17 s (bands at 1,572 k-points) on 16 vCPUs, summing to 2.0 min.", "BoltzTraP2, band interpolation and Boltzmann transport, 4 runs (6 atoms, 6 bands): from 8 s (112 irreducible k-points) to 22 s (1,782 irreducible k-points) on 4 vCPUs (Intel Xeon), summing to 52 s.", "BoltzTraP2, band interpolation and Boltzmann transport (6 atoms, 6 bands, 4,716 irreducible k-points): 71 s on 32 vCPUs (Intel Xeon).", "Together these used 74 vCPU-minutes."]}}